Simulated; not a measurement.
{"formula": "MnCo2", "space_group": "C2/m", "property": "magnetic ground state among collinear orders", "method": {"name": "r²SCAN", "program": "dft", "known_error": "On metals of V to Ni other than oxides and halides in our tests, it told rightly whether a magnet has a net moment or is an antiferromagnet in 82 of 96, made strong magnets' net moments 14% too large on average, and gave moments to 13 of 22 that have no magnetic order. Its competing phases and elements may have used any of our builds. Put on one zero, their energies agreed within 0.13 meV per atom in nine of ten, but about one magnetic run in fifty ended in another state."}, "notes": ["The moments are spins alone, and a site's is that within a sphere whose radius is about 0.4 of its atom's shortest bond.", "A label such as Co1 counts that element's sites, in the structure's order.", "Moments that are too large can reverse the polarisation's sign, as they do in iron.", "r²SCAN puts the magnetic metals Cr, Fe and Co too low in energy beside many of their compounds, so one that has been made can seem unstable, most of all where that element is among its competing phases.", "In our tests r²SCAN made most magnetic metals' net moments too large, a few by over half. A weak moment can be several times too large, and even a large one may not be real.", "r²SCAN's large moments on Mn made several metals' volumes over 5% too large in our tests."], "caution": "Some of these results are doubtful; see the notes after them.", "values": {"magnetic_order": "ferromagnetic", "kind_of_order_is_decided_in_this_method": true, "net_moment_μB_per_formula_unit": 7.2, "magnetisation_T": 2.36, "site_moments_μB": {"Mn": 3.43, "Co1": 2.06, "Co2": 1.95}, "spin_polarisation_at_fermi_level_percent": -47, "list_of_orders": [{"order": "parallel spins", "energy_meV_per_magnetic_atom": 0}, {"order": "spins opposed in none of the Co1–Co2 pairs at 2.43 Å, none of the Co1–Co1 pairs at 2.45 Å, half of the Co2–Mn pairs at 2.51 Å and none of the Co1–Mn pairs at 2.51 Å", "energy_meV_per_magnetic_atom": 86}, {"order": "spins opposed in half of the Co1–Co2 pairs at 2.43 Å, none of the Co1–Co1 pairs at 2.45 Å, none of the Co2–Mn pairs at 2.51 Å and none of the Co1–Mn pairs at 2.51 Å", "energy_meV_per_magnetic_atom": 125}, {"order": "spins opposed in all of the Co1–Co2 pairs at 2.43 Å, all of the Co1–Co1 pairs at 2.45 Å, none of the Co2–Mn pairs at 2.51 Å and none of the Co1–Mn pairs at 2.51 Å (1.3 to 1.7 μB on Co)", "energy_meV_per_magnetic_atom": 256}, {"order": "Co opposed to Mn (spins opposed in none of the Co1–Co2 pairs at 2.43 Å, none of the Co1–Co1 pairs at 2.45 Å, all of the Co2–Mn pairs at 2.51 Å and all of the Co1–Mn pairs at 2.51 Å)", "energy_meV_per_magnetic_atom": 328}]}, "structure": {"cell": {"a": 9.079, "b": 2.865, "c": 5.776, "beta": 108.89}, "sites": [["Mn", "4i", 0.1596, 0, 0.0902], ["Co", "4i", 0.1656, 0, 0.5754], ["Co", "4i", 0.4943, 0, 0.2622]], "relaxed_in": "r²SCAN", "starting_structure": "a calculated one from the Alexandria database"}, "ground_state": {"method": "r²SCAN", "program": "dft", "energy_above_hull_meV_per_atom": 67}, "notes_on_the_results": {"notes": ["By their coarse meshes of k-points, the list's energies can be several meV off.", "The polarisation is averaged over about 0.1 eV, and is negative since it favours the minority spin.", "The crystal lies 67 meV per atom above another structure of this formula, one from our own calculations in space group Cmmm.", "This is the lowest state found from 40 collinear starts. The list's distances and energies, per Mn or Co atom, are from rougher runs with fewer k-points, on the structure relaxed from parallel spins. With the two compared states relaxed and with the full k-points, the best other state lies 73 meV per Mn or Co atom higher. The list leaves out further states, from +141 up."]}}